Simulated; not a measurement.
{"formula": "Cs2Rb3InI6", "space_group": "C2/m", "property": "relaxed structure and formation energy", "method": {"name": "r²SCAN+rVV10", "program": "our DFT code"}, "notes": ["A learned potential took the relaxation's first steps, and DFT finished it. No distortion of lower symmetry was looked for, except any that an order of spins or orbitals brings, so the crystal may be unstable against one.", "The values with spin–orbit coupling rest on a further run, with no atom moved. All the others leave it out. In our tests on six compounds, our DFT code and VASP differed by 0.01 eV per atom on average in the coupling's effect on the formation energy.", "The hull is built from a list of measured and predicted phases of these elements, in the same method. Most of those were relaxed by a learned potential and then loosely by DFT, which in a few left the potential's cell as it was.", "A label such as Rb1 counts that element's sites, in the structure's order.", "The formation energy is relative to bcc Cs, bcc Rb, fcc In and solid I₂.", "Our list of phases has no other structure of this formula, so none was compared.", "The gap of a halide in r²SCAN+rVV10 is typically 25 to 35% too narrow, by our tests.", "With spin–orbit coupling a gap in r²SCAN+rVV10 is usually too narrow, so it needn't be nearer the real one than the gap without."], "structure": {"cell": {"a": 9.011, "b": 15.598, "c": 9.039, "beta": 109.47}, "sites": [["Cs", "4g", 0, 0.1652, 0], ["Rb", "2c", 0, 0, 0.5], ["Rb", "4h", 0, 0.3286, 0.5], ["In", "2b", 0, 0.5, 0], ["I", "4i", 0.2714, 0, 0.2567], ["I", "8j", 0.2422, 0.3418, 0.2539]], "relaxed_in": "r²SCAN+rVV10", "before_relaxation": {"source": "a calculated one from the Alexandria database", "space_group": "C2/m", "cell": {"a": 9.232, "b": 15.985, "c": 9.227, "beta": 109.55}, "sites": [["Cs", "4g", 0, 0.1664, 0], ["Rb", "2c", 0, 0, 0.5], ["Rb", "4h", 0, 0.3315, 0.5], ["In", "2b", 0, 0.5, 0], ["I", "4i", 0.2697, 0, 0.251], ["I", "8j", 0.2428, 0.3418, 0.2538]]}}, "values": {"formation_energy_eV_per_atom": -1.507, "energy_above_hull_meV_per_atom": 36, "cohesive_energy_eV_per_atom": 2.79, "band_gap_eV": 3.76, "gap_is_direct": false, "least_direct_gap_eV": 3.8, "density_g_per_cm3": 3.88, "volume_Å3_per_atom": 49.91, "magnetic_order": "none", "formation_energy_with_spin_orbit_eV_per_atom": -1.493, "band_gap_with_spin_orbit_eV": 3.63, "least_direct_gap_with_spin_orbit_eV": 3.68, "dimensions_of_bonding": 3, "is_polar": false, "nearest_neighbours_Å": {"In–I": 3.57, "Rb–I": 3.6, "Cs–I": 3.77}, "neighbours": {"Cs": "6 I (4 at 3.77 and 2 at 3.78 Å) [CsI₆ octahedron, angles 86 to 94°]", "Rb1": "6 I (4 at 3.60 and 2 at 3.79 Å) [RbI₆ octahedron, angles 86 to 94°]", "Rb2": "6 I (2 at 3.60, 2 at 3.63 and 2 at 3.74 Å) [RbI₆ octahedron, angles 85 to 93°]", "In": "6 I (4 at 3.57 and 2 at 3.58 Å) [InI₆ octahedron, angles 87 to 93°]", "I1": "1 In at 3.58 Å, 3 Rb (2 at 3.63 and 1 at 3.79 Å) and 2 Cs at 3.77 Å", "I2": "1 In at 3.57 Å, 3 Rb (2 at 3.60 and 1 at 3.74 Å) and 2 Cs at 3.77 and 3.78 Å"}, "lowest_mixture_of_other_formulas": [{"formula": "RbI", "space_group": "Fm-3m", "share_of_atoms": 0.5, "formation_energy_eV_per_atom": -1.71, "structure_is_from": "the Materials Project"}, {"formula": "CsI", "space_group": "Pm-3m", "share_of_atoms": 0.333, "formation_energy_eV_per_atom": -1.802, "structure_is_from": "the Materials Project"}, {"formula": "InI", "space_group": "Cmcm", "share_of_atoms": 0.167, "formation_energy_eV_per_atom": -0.522, "structure_is_from": "the Materials Project"}], "energy_above_that_mixture_meV_per_atom": 36}, "notes_on_the_results": {"notes": ["No moments survive from a start with parallel spins.", "The band gap is indirect, from the zone-boundary point k = (0, 0, 0.5) to a point near k = (0.33, 0.87, −0.33). The least direct gap lies at the zone-boundary point k = (0, 0, 0.5). Here k is in the reciprocal axes of the conventional cell."], "on_the_method": {"known_error": "On compounds with a large volume per atom in our tests, it missed measured formation enthalpies by 0.06 eV per atom and volumes by 1.7% on average. Its competing phases and elements may have used any of our builds. Put on one zero, their energies agreed within 0.13 meV per atom in nine of ten, but about one magnetic run in fifty ended in another state."}}, "run_times": {"relaxation_and_ground_state": ["The learned potential PET-MAD, first guess at the structure, which DFT may not use (12 atoms): 10 s on 4 vCPUs (AMD EPYC).", "Our DFT code, r²SCAN+rVV10 single point (12 atoms, 3×3×3 k-mesh, spin-polarised): 13 s on 16 vCPUs (Intel Xeon).", "Our DFT code, r²SCAN+rVV10 single point (12 atoms, 16 k-points): 17 s on 4 vCPUs (Intel Xeon).", "Our DFT code, r²SCAN+rVV10 relaxation, 2 runs (12 atoms): 14 s (3×3×3 k-mesh, 5 steps) and 18 s (4×4×4 k-mesh, 2 steps) on 16 vCPUs (Intel Xeon).", "Our DFT code, r²SCAN+rVV10 single point with band energies, 3 runs (12 atoms, 3×3×3 k-mesh): from 9 s (bands at 10 k-points) to 26 s (bands at 58 k-points) on 16 vCPUs (Intel Xeon), summing to 59 s.", "Our DFT code, r²SCAN+rVV10+SOC single point with band energies, 2 runs (12 atoms, 16 k-points): 28 s (with a search for the band edges over many further k-points) and 30 s (bands at 13 k-points) on 16 vCPUs (Intel Xeon).", "Together these used 45 vCPU-minutes."]}}